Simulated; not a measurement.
{"formula": "Ce(SO4)2·4H2O", "space_group": "Fddd", "property": "band gap under pressure", "method": {"name": "r²SCAN+rVV10, from cells of slightly less and more volume with the shape and atoms relaxed, at 0 K", "program": "dft", "known_error": "In our tests of r²SCAN on nine mostly stiff crystals without moments, the gap's dE/d ln V was on average 1.0 eV from the measured one and its dE/dP 7 meV per GPa, though a soft crystal's error per GPa can be many times that."}, "notes": ["Its molecules, chains or layers are only weakly bound to one another, so the modulus, and any slope per GPa, is rough.", "The remaining notes are on the crystal's structure and ground state.", "The gap in r²SCAN+rVV10 is typically 20 to 30% too narrow, by our tests."], "values": {"gap_slope_with_pressure_meV_per_GPa": 62.8, "gap_slope_with_log_volume_eV": -2.9, "least_direct_gap_slope_with_log_volume_eV": -3.01, "hydrostatic_bulk_modulus_GPa": 46.2}, "structure": {"origin_choice": 2, "cell": {"a": 5.504, "b": 12.199, "c": 26.688}, "sites": [["Ce", "8a", 0.125, 0.125, 0.125], ["H", "32h", 0.0535, 0.0042, 0.3045], ["H", "32h", 0.1228, 0.3485, 0.9781], ["S", "16g", 0.125, 0.125, 0.4319], ["O", "32h", 0.0931, 0.3589, 0.7128], ["O", "32h", 0.0999, 0.0274, 0.8511], ["O", "32h", 0.1064, 0.3151, 0.3053]], "relaxed_in": "r²SCAN+rVV10", "starting_structure": "a calculated one from the Materials Project"}, "ground_state": {"method": "r²SCAN+rVV10", "program": "dft", "energy_above_hull_meV_per_atom": 0, "band_gap_eV": 1.46, "magnetic_order": "none"}, "notes_on_the_results": {"notes": ["With 2% less and more volume (steps of 0.02 in ln V), and the shape and atoms relaxed, the pressure changes by +0.99 and −0.86 GPa, which is a bulk modulus of 46.2 GPa. Each 1% of volume changes a by 0.81%, b by −0.03% and c by 0.22%.", "The r²SCAN+rVV10 gap changes by +59 meV when squeezed and by −57 meV when stretched, so dE/d ln V is −2.90 eV and dE/dP is 62.8 meV per GPa.", "The least direct gap changes by +60 meV when squeezed and by −60 meV when stretched, so its dE/d ln V is −3.01 eV and its dE/dP is 65.2 meV per GPa."]}, "run_times": {"this_property": ["r²SCAN+rVV10 relaxation in a fixed cell, 6 runs (46 atoms, 80 k-points): from 15 s (1 step) to 56 s (7 steps) on 16 vCPUs, summing to 2.7 min.", "r²SCAN+rVV10 single point with band energies, 3 runs (46 atoms, 20 k-points, bands at 22 k-points): 8 to 14 s each on 16 vCPUs, summing to 35 s.", "Together these used 53 vCPU-minutes."]}}